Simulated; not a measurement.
{"formula": "SbSeI", "space_group": "Pnma", "property": "the optical frequencies, with the atoms that move in each", "method": {"name": "lattice dynamics at Γ, starting from the crystal as relaxed in LAK", "program": "VASP 6.6.1", "run_in": "LAK", "as_run": ["VASP calculated the vibrations at Γ from displacements in LAK, for the relaxed crystal."], "in_general": "The harmonic frequencies at the zone centre of the primitive cell are calculated in the ground state's own method and magnetic order, for a metal or an insulator. They leave out the longitudinal shift, anharmonicity and the rest of the zone, so they can't show that a crystal is stable. Against 15 or more crystals' measurements, r²SCAN's and HSE06's highest frequency was typically 2 or 3% off, more if soft. Our DFT code gives the force constants, or VASP the forces on displaced atoms, from which our own scripts take them. The scripts impose the crystal's symmetry and the acoustic sum rule, and find the modes.", "caveats": ["An imaginary frequency means that in LAK the crystal would distort along that vibration."]}, "notes": ["VASP calculated the vibrations at Γ from displacements in LAK, for the relaxed crystal."], "caution": "Some of these results are doubtful; see the notes after them.", "structure": {"cell": {"a": 9.303, "b": 4.262, "c": 10.878}, "sites": [["Sb", "4c", 0.1024, 0.25, 0.1303], ["Se", "4c", 0.3399, 0.25, 0.4613], ["I", "4c", 0.0165, 0.25, 0.6764]], "relaxed_in": "LAK", "starting_structure": "a measured one from the Crystallography Open Database"}, "values": {"lowest_optical_vibration_at_Γ_in_cm⁻¹": -42, "highest_vibration_at_Γ_without_the_longitudinal_shift_in_cm⁻¹": 220}, "notes_on_the_results": {"notes": ["Optical vibrations at Γ in cm⁻¹, each with the element that has the largest share of its kinetic energy: 42i (58% Sb), 33i (81% Sb), 25i (90% Sb), 7 (91% Sb), 22 (63% I), 25 (45% I), 35 (69% I), 36 (66% I), 43 (56% Sb), 52 (94% I), 58 (71% I), 59 (85% I), 60 (86% I), 60 (63% I), 62 (56% I), 90 (44% Sb), 96 (57% I), 98 (49% Sb), 100 (59% I), 112 (77% Se), 113 (74% Se), 115 (37% Se), 121 (48% Se), 122 (94% Se), 123 (94% Se), 156 (60% Se), 165 (61% Se), 169 (57% Se), 169 (56% Sb), 209 (70% Se), 212 (70% Se), 218 (59% Se), 220 (59% Se). In a polar crystal these are the transverse frequencies.", "An imaginary frequency means that in LAK the crystal would distort along that vibration. Moving the atoms along the vibration at 42i cm⁻¹ would lower the space group to Pna2_1.", "With an imaginary vibration, no element's frequency in step with its copies is given, nor the root mean square of all."]}, "run_times": {"this_calculation": ["VASP, LAK forces in one displaced cell for Γ phonons, 12 runs (12 atoms, 40 k-points): 2.8 to 4.4 min each on 16 vCPUs, summing to 43 min."]}}